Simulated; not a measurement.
{"formula": "Y3Rh2IrSn3", "space_group": "P-62m", "property": "plasma frequency and Fermi velocity", "method": {"name": "r²SCAN", "program": "The DFT code and BoltzTraP2 26.3.1", "known_error": "In our tests on 28 metals, its plasma frequencies missed the measured ones by 13% in the median and were mostly too high, most of all in the magnets Fe and FeSn, at 1.7 and 2.6 times the measured."}, "notes": ["BoltzTraP2 interpolated the bands from 108 irreducible k-points. The sums over the Fermi surface are at 300 K, without spin–orbit coupling. The plasma frequency is Drude's, unscreened. All electrons are taken to have one mean free path λ, which isn't calculated. Correlations that make electrons heavier are left out."], "structure": {"cell": {"a": 7.416, "c": 3.987}, "sites": [["Y", "3f", 0.4047, 0, 0], ["Rh", "2d", "1/3", "2/3", 0.5], ["Ir", "1a", 0, 0, 0], ["Sn", "3g", 0.742, 0, 0.5]], "relaxed_in": "r²SCAN", "starting_structure": "a calculated one from the Open Quantum Materials Database"}, "values": {"plasma_frequency_eV": 3.13, "rms_fermi_velocity_1e5_m_per_s": 2.77, "resistivity_times_mean_free_path_1e-16_ohm_m2": 16.5, "lowest_plasma_frequency_eV": 2.92, "highest_plasma_frequency_eV": 3.5, "resistivity_times_mean_free_path_along_best_axis_1e-16_ohm_m2": 12.4, "resistivity_times_mean_free_path_along_worst_axis_1e-16_ohm_m2": 19.6}, "ground_state": {"method": "r²SCAN", "program": "dft", "energy_above_hull_meV_per_atom": 14, "magnetic_order": "none"}, "notes_on_the_results": {"notes": ["The plasma frequency is 2.92 eV in the ab plane and 3.50 along c, with a root mean square of 3.13. On their own k-mesh, these sums have 1.03 states per eV and atom at the Fermi level.", "The resistivity times λ is 19.6 × 10⁻¹⁶ Ω m² in the ab plane and 12.4 along c, with a harmonic mean of 16.5."]}, "run_times": {"this_property": ["r²SCAN single point with band energies, 2 runs (9 atoms, 270 k-points): 30 s (bands at 56 k-points) and 54 s (bands at 108 k-points) on 4 vCPUs (AMD EPYC).", "r²SCAN single point with band energies (9 atoms, 270 k-points, bands at 320 k-points): 31 s on 16 vCPUs (AMD EPYC).", "BoltzTraP2, band interpolation and Boltzmann transport, 2 runs (9 atoms, 6 bands): 4 s (56 irreducible k-points) and 5 s (108 irreducible k-points) on 4 vCPUs (AMD EPYC).", "Together these used 14 vCPU-minutes."]}}